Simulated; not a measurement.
{"formula": "CaCoSi2O6", "space_group": "C2/c", "property": "phonon spectrum", "method": {"name": "harmonic phonons by finite displacements in r²SCAN+U", "program": "The DFT code for the forces and phonopy 4.13 for the interpolation, with our own scripts for the force constants and sums", "known_error": "In our tests of r²SCAN on magnetic insulators, mostly with a U, the highest optical frequency at Γ, without any longitudinal shift, was typically 1% from the measured one and at worst 35% (17 crystals), and the entropy, which lacks the spins' part, up to 22% too low (4)."}, "notes": ["The force constants are from frozen waves at 6 distinct wavevectors, on a superlattice that is at least 10 Å across.", "The LO–TO splitting is from Born charges and ε∞ found by perturbation theory with PBEsol+U, on the crystal as relaxed in PBEsol+U, with a U of 3.32 eV on Co, so the longitudinal modes and the highest frequency are less sure than the rest.", "The optical frequencies at Γ are without the shift of the longitudinal modes.", "The sums over the modes are given whether or not the crystal survives to each temperature, and leave out anharmonicity, thermal expansion and the spins' part.", "An instability between the calculated wavevectors could be missed, as could a weak one to a uniform strain.", "The Debye temperature is that of a Debye spectrum with the same mean frequency, and can lie far from the usual one, which rests on the sound waves.", "The dispersion's lines are in the reciprocal axes of the conventional cell, and run from Γ up to the wave that doubles the primitive cell. A point with * is interpolated, which is least sure for the lowest branches, and can make a real mode imaginary. At ζ = 0 the longitudinal modes have their shift for that direction.", "Wavevectors q are in the reciprocal axes of the conventional cell.", "The remaining notes are on the crystal's structure and ground state.", "In our tests on oxides, the gap in r²SCAN with a U missed measured ones by 0.5 eV on average, and was about as often too wide as too narrow.", "r²SCAN+U can choose the wrong magnetic order, or give one to a crystal that really has none."], "structure": {"cell": {"a": 9.813, "b": 8.951, "c": 5.262, "beta": 105.63}, "sites": [["Ca", "4e", 0, 0.2017, 0.25], ["Co", "4e", 0, 0.5928, 0.25], ["Si", "8f", 0.2129, 0.0927, 0.768], ["O", "8f", 0.1173, 0.4107, 0.1469], ["O", "8f", 0.1388, 0.249, 0.6766], ["O", "8f", 0.1497, 0.0186, 0.004]], "relaxed_in": "r²SCAN+U (U = 2.3 eV on Co)", "starting_structure": "a measured one from the Crystallography Open Database"}, "values": {"has_imaginary_modes": false, "highest_frequency_cm-1": 1143, "optical_frequencies_at_gamma_cm-1": [109, 121, 131, 151, 153, 156, 168, 177, 186, 192, 216, 231, 231, 237, 242, 264, 278, 288, 290, 300, 304, 314, 314, 340, 346, 349, 364, 378, 382, 404, 411, 436, 443, 459, 492, 494, 494, 499, 503, 522, 544, 619, 658, 676, 708, 864, 866, 897, 899, 952, 960, 969, 1009, 1020, 1024, 1033, 1049], "highest_longitudinal_frequency_at_gamma_cm-1": 1118, "frequencies_at_zone_boundary_cm-1": {"q = (1/2, 1/2, 0)": [77, 90, 102, 109, 135, 142, 143, 152, 160, 168, 179, 189, 206, 216, 221, 229, 247, 248, 265, 270, 280, 291, 292, 307, 314, 335, 338, 346, 359, 362, 372, 388, 405, 406, 439, 454, 464, 471, 494, 498, 507, 517, 534, 546, 629, 656, 688, 701, 864, 865, 905, 907, 962, 972, 976, 1003, 1014, 1022, 1044, 1125], "q = (1/2, 1/2, 1/2)": [93, 112, 130, 133, 149, 152, 157, 176, 176, 186, 195, 203, 219, 219, 225, 237, 246, 259, 269, 279, 288, 298, 303, 310, 321, 322, 330, 334, 357, 364, 370, 378, 417, 419, 422, 425, 451, 462, 466, 473, 538, 542, 545, 554, 642, 644, 668, 673, 900, 910, 920, 928, 958, 961, 977, 980, 1019, 1024, 1043, 1067], "q = (1, 0, 0)": [96, 109, 121, 124, 135, 138, 140, 163, 171, 180, 187, 194, 199, 213, 221, 229, 234, 247, 266, 273, 274, 276, 296, 315, 322, 327, 339, 352, 359, 369, 375, 382, 387, 412, 435, 444, 462, 477, 492, 505, 505, 508, 509, 566, 636, 660, 692, 694, 864, 865, 908, 917, 954, 958, 982, 1008, 1008, 1010, 1035, 1143], "q = (0, 0, 1/2)": [97, 97, 112, 112, 137, 137, 149, 149, 194, 194, 198, 198, 220, 220, 229, 229, 262, 262, 274, 274, 294, 294, 311, 311, 320, 320, 329, 329, 356, 356, 389, 389, 408, 408, 426, 426, 438, 438, 490, 490, 531, 531, 565, 565, 648, 648, 667, 667, 903, 903, 935, 935, 949, 949, 985, 985, 1029, 1029, 1044, 1044], "q = (1, 0, 1/2)": [135, 135, 140, 140, 163, 163, 167, 167, 179, 179, 188, 188, 210, 210, 232, 232, 264, 264, 274, 274, 285, 285, 310, 310, 320, 320, 327, 327, 346, 346, 390, 390, 416, 416, 430, 430, 442, 442, 476, 476, 539, 539, 550, 550, 627, 627, 680, 680, 908, 908, 919, 919, 956, 956, 984, 984, 1011, 1011, 1067, 1067]}, "dispersion_cm-1": {"(ζ, 0, 0)": {"ζ = 0": [0, 0, 0, 109, 131, 131, 151, 153, 157, 168, 177, 186, 192, 216, 231, 233, 237, 258, 273, 278, 288, 290, 304, 314, 314, 337, 340, 349, 364, 371, 378, 382, 404, 411, 436, 445, 459, 493, 494, 494, 499, 503, 522, 544, 634, 658, 676, 708, 864, 866, 897, 899, 960, 969, 985, 1009, 1020, 1024, 1049, 1117], "ζ = 1/2*": [69, 74, 118, 123, 126, 136, 138, 154, 156, 178, 180, 187, 202, 209, 220, 233, 244, 259, 260, 268, 279, 289, 298, 310, 324, 337, 343, 353, 364, 370, 379, 383, 394, 409, 428, 452, 460, 482, 494, 496, 500, 511, 517, 555, 639, 655, 681, 704, 864, 866, 903, 906, 958, 975, 976, 1002, 1014, 1015, 1046, 1132], "ζ = 1": [96, 109, 121, 124, 135, 138, 140, 163, 171, 180, 187, 194, 199, 213, 221, 229, 234, 247, 266, 273, 274, 276, 296, 315, 322, 327, 339, 352, 359, 369, 375, 382, 387, 412, 435, 444, 462, 477, 492, 505, 505, 508, 509, 566, 636, 660, 692, 694, 864, 865, 908, 917, 954, 958, 982, 1008, 1008, 1010, 1035, 1143]}, "(0, ζ, 0)": {"ζ = 0": [0, 0, 0, 109, 121, 131, 151, 153, 156, 168, 182, 186, 192, 231, 231, 237, 241, 242, 264, 278, 290, 298, 300, 307, 314, 314, 340, 346, 349, 367, 378, 382, 404, 416, 436, 443, 476, 492, 494, 499, 503, 522, 544, 544, 619, 658, 680, 708, 864, 866, 897, 914, 952, 969, 982, 1009, 1020, 1024, 1033, 1114], "ζ = 1/2*": [70, 81, 117, 118, 127, 136, 141, 153, 158, 159, 169, 191, 200, 212, 231, 236, 249, 253, 260, 264, 287, 294, 300, 304, 324, 325, 333, 338, 346, 366, 374, 387, 397, 418, 438, 457, 461, 473, 498, 500, 504, 517, 523, 557, 628, 661, 688, 701, 864, 865, 903, 917, 951, 967, 981, 1010, 1017, 1023, 1028, 1128], "ζ = 1": [96, 109, 121, 124, 135, 138, 140, 163, 171, 180, 187, 194, 199, 213, 221, 229, 234, 247, 266, 273, 274, 276, 296, 315, 322, 327, 339, 352, 359, 369, 375, 382, 387, 412, 435, 444, 462, 477, 492, 505, 505, 508, 509, 566, 636, 660, 692, 694, 864, 865, 908, 917, 954, 958, 982, 1008, 1008, 1010, 1035, 1143]}, "(0, 0, ζ)": {"ζ = 0": [0, 0, 0, 109, 123, 131, 151, 153, 158, 168, 177, 186, 192, 216, 231, 232, 237, 242, 264, 278, 288, 290, 304, 314, 314, 314, 340, 349, 354, 364, 378, 382, 406, 411, 436, 459, 489, 494, 494, 499, 503, 522, 544, 558, 619, 658, 676, 708, 866, 897, 899, 937, 960, 961, 969, 1009, 1020, 1024, 1049, 1059], "ζ = 1/4*": [60, 66, 110, 116, 125, 144, 158, 166, 171, 185, 188, 194, 203, 204, 219, 235, 235, 253, 268, 271, 293, 295, 300, 302, 317, 318, 337, 347, 357, 365, 371, 390, 406, 414, 422, 451, 454, 480, 496, 504, 515, 531, 531, 568, 623, 655, 673, 696, 881, 902, 915, 938, 957, 961, 966, 1001, 1021, 1030, 1043, 1055], "ζ = 1/2": [97, 97, 112, 112, 137, 137, 149, 149, 194, 194, 198, 198, 220, 220, 229, 229, 262, 262, 274, 274, 294, 294, 311, 311, 320, 320, 329, 329, 356, 356, 389, 389, 408, 408, 426, 426, 438, 438, 490, 490, 531, 531, 565, 565, 648, 648, 667, 667, 903, 903, 935, 935, 949, 949, 985, 985, 1029, 1029, 1044, 1044]}}, "density_of_states": {"bin_width_cm-1": 100, "percent_of_modes": [2, 18, 18, 16, 12, 8, 6, 1, 3, 10, 7, 1]}, "mean_frequency_cm-1": 462, "mean_frequency_by_element_cm-1": {"Ca": 212, "Co": 212, "Si": 584, "O": 504}, "debye_temperature_of_the_mean_frequency_K": 886, "widest_gap_cm-1": 156, "branch_groups": [{"branches": 44, "range_cm-1": [0, 573], "kinetic_energy_percent": {"O": 58, "Si": 14, "Co": 14, "Ca": 14}}, {"branches": 4, "range_cm-1": [613, 708], "kinetic_energy_percent": {"Si": 52, "O": 47}}, {"branches": 12, "range_cm-1": [864, 1143], "kinetic_energy_percent": {"O": 70, "Si": 30}}], "zero_point_energy_meV_per_atom": 85.9, "vibrational_free_energy_meV_per_atom": {"50 K": 86, "100 K": 85, "200 K": 78, "298 K": 65, "600 K": -6, "1000 K": -154}, "vibrational_entropy_J_per_K_mol_atoms": {"50 K": 0.6, "100 K": 3.1, "200 K": 9.6, "298 K": 15.6, "600 K": 29.3, "1000 K": 41.1}, "isochoric_heat_capacity_J_per_K_mol_atoms": {"50 K": 1.7, "100 K": 6.1, "200 K": 12.9, "298 K": 16.9, "600 K": 22.0, "1000 K": 23.7}, "isochoric_specific_heat_at_298_K_J_per_g_K": 0.671, "mean_on_site_force_constant_N_per_m": {"Ca": 129, "Co": 184, "Si": 725, "O": 317}, "rms_displacement_along_one_axis_at_298_K_Å": {"Ca": 0.086, "Co": 0.07, "Si": 0.062, "O": 0.08}, "rms_displacement_along_one_axis_at_0_K_Å": {"Ca": 0.049, "Co": 0.04, "Si": 0.04, "O": 0.055}, "rms_displacement_by_axis_at_298_K_Å": {"Ca": {"a": 0.102, "b": 0.077, "c": 0.085}, "Co": {"a": 0.074, "b": 0.07, "c": 0.066}, "Si": {"a": 0.061, "b": 0.066, "c": 0.061}, "O": {"a": 0.08, "b": 0.084, "c": 0.078}}}, "ground_state": {"method": "r²SCAN+U", "program": "dft", "energy_above_hull_meV_per_atom": 0, "magnetic_order": "antiferromagnetic"}, "notes_on_the_results": {"notes": ["The zone's boundary is listed only where a wave doubles the cell. The softest mode there has 29% of its kinetic energy on Co, 28% on O, 27% on Ca and 17% on Si. Ca moves furthest.", "The forces are those of its calculated antiferromagnetic order at 0 K."]}, "run_times": {"this_property": ["r²SCAN+U single point, 139 runs (spin-polarised): from 22 s (40 atoms, 32 k-points) to 94 s (80 atoms, 16 k-points) on 16 vCPUs, summing to 2.2 h.", "PBEsol+U single point, 3 runs (40 atoms, spin-polarised): from 11 s (24 k-points) to 21 s (84 k-points) on 16 vCPUs (AMD EPYC), summing to 45 s.", "PBEsol+U search for the lowest filling of the orbitals (40 atoms, 6 k-points, spin-polarised, light settings): 54 s on 4 vCPUs (AMD EPYC).", "PBEsol+U relaxation (40 atoms, 24 k-points, spin-polarised, 6 steps): 24 s on 16 vCPUs (AMD EPYC).", "PBEsol+U single point with band energies, 2 runs (40 atoms, 84 k-points, spin-polarised): 36 s (bands at 32 k-points) and 55 s (bands at 67 k-points) on 16 vCPUs (AMD EPYC).", "PBEsol+U DFPT permittivity and Born charges with their ground state (40 atoms, 24 k-points, 48-point k-mesh for the field's response in a reduced basis, spin-polarised): 6.4 min on 16 vCPUs (AMD EPYC).", "phonopy, phonon spectrum and thermal properties from given force constants (20 atoms): 5 s on 4 vCPUs (AMD EPYC).", "phonopy, phonon density of states from given force constants (20 atoms): 3 s on 4 vCPUs (AMD EPYC).", "phonopy, phonon dispersion from given force constants (20 atoms): 2 s on 4 vCPUs (AMD EPYC).", "Together these used 38 vCPU-hours."]}}